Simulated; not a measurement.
{"formula": "LaCuSnSe3", "space_group": "P2_1/m", "property": "spin–orbit splittings at the band edges", "method": {"name": "r²SCAN with spin–orbit coupling", "program": "our DFT code", "known_error": "In our tests on 11 semiconductors with no atom heavier than tellurium, r²SCAN's split-off energies were typically 5% under the measured ones (in Carrier and Wei, arXiv:cond-mat/0403409), while its gaps are usually too narrow, and its spin splittings have had only one test against measurement (Sakano et al., arXiv:1205.3005)."}, "notes": ["The bands, and so the gap, were made self-consistent with spin–orbit coupling, with no atom moved.", "The crystal has an inversion, which with time reversal keeps every level twofold, so no band's spins are split.", "Coordinates of k are in the reciprocal axes of the conventional cell.", "The remaining notes are on the crystal's structure and ground state.", "r²SCAN+rVV10 puts Cu's and Ag's filled d levels too high, so such a compound's gap is typically 0.6 to 1.1 eV too narrow, and can close."], "values": {"r²SCAN_gap_without_the_coupling_eV": 1.21, "r²SCAN_gap_with_the_coupling_eV": 1.2, "valence_top_at": "near k = (0.42, 0, 0.19)", "conduction_bottom_at": "Γ", "valence_spin_splitting_meV": 0, "valence_spin_splitting_coefficient_α_eV_Å": 0, "conduction_spin_splitting_meV": 0, "conduction_spin_splitting_coefficient_α_eV_Å": 0}, "structure": {"cell": {"a": 8.808, "b": 4.034, "c": 8.862, "beta": 98.77}, "sites": [["La", "2e", 0.1564, 0.25, 0.2265], ["Cu", "2e", 0.0739, 0.25, 0.575], ["Sn", "2e", 0.6496, 0.25, 0.1636], ["Se", "2e", 0.1046, 0.25, 0.8619], ["Se", "2e", 0.6023, 0.25, 0.8438], ["Se", "2e", 0.7924, 0.25, 0.51]], "relaxed_in": "r²SCAN+rVV10", "starting_structure": "a calculated one from the Alexandria database"}, "ground_state": {"method": "r²SCAN+rVV10", "program": "our DFT code", "energy_above_hull_meV_per_atom": 76, "magnetic_order": "none"}, "repeats": [{"of": "a study of the band edges with spin–orbit coupling", "report": ["VASP calculated the crystal again in r²SCAN with spin–orbit coupling, self-consistently and with no atom moved. VASP's levels were taken at the k-points of our DFT code's edges. The bands without the coupling are our DFT code's.", "Band gap with the coupling: 1.20 eV, indirect, from a point near k = (0.42, 0, 0.19) to Γ. Here k is in the reciprocal axes of the conventional cell.", "Without the coupling, neither edge is a threefold level that lies clear of the other bands, so no split-off energy is given.", "The crystal has an inversion, which with time reversal keeps every level twofold, so no band's spins are split."]}], "notes_on_the_results": {"notes": ["Without the coupling, neither edge is a threefold level that lies clear of the other bands, so no split-off energy is given."]}, "run_times": {"this_property": ["Our DFT code, r²SCAN single point, 2 runs (12 atoms): 12 s (36 k-points) and 28 s (140 k-points) on 4 vCPUs (AMD EPYC).", "Our DFT code, r²SCAN single point with band energies (12 atoms, 36 k-points, bands at 85 k-points): 16 s on 16 vCPUs (AMD EPYC).", "Our DFT code, r²SCAN single point with band energies, 2 runs (12 atoms, 36 k-points): 13 s (bands at 11 k-points) and 16 s (bands at 22 k-points) on 4 vCPUs (AMD EPYC).", "Our DFT code, r²SCAN+SOC single point with band energies (12 atoms, 36 k-points, with a search for the band edges over many further k-points): 24 s on 16 vCPUs (AMD EPYC).", "Together these used 15 vCPU-minutes."]}}